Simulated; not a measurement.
{"formula": "C17H14AuClN2", "space_group": "P-1", "property": "orbital make-up of the electronic states", "method": {"name": "r²SCAN+rVV10, with Löwdin's projections of the states", "program": "our DFT code", "known_error": "In our tests on 61 crystals, our DFT code and VASP agreed within 0.05 eV on a centre and 1 point on a share nine times in ten, but another choice of orbitals often changes a share by 10 to 60% of itself, and typically moves a centre by 0.1 eV, or by 0.3 for an early metal's d and 0.7 for a metal's p."}, "notes": ["Our DFT code projects the states on free atoms' orbitals, made orthogonal by Löwdin's method, and our own script averages over energy, so counts and shares are approximate.", "A shell's centre is the mean energy of the middle 80% of its filled states, over all its element's atoms, and its marks are the means around their 10% and 90% points. Its count includes its share of the bonds, so a formally empty shell has one too.", "Energies are from the valence-band top, and states are counted down to −12 eV. A shell may have gaps between its marks, so its centre is a mean and needn't be a level. Weight in a distant band can pull a mark far out, and the centre too.", "The shares of the highest filled and the lowest empty state are means over any states that are degenerate with them. Those within 0.3 eV can differ, since a flatter band nearby can outweigh that state.", "The rest of the states lies in shells that aren't named, such as most elements' outer s, or in no orbital, as between the atoms. Most metals' empty p shells aren't projected on, so their neighbours' counts and shares take in part of that weight.", "These states are calculated without spin–orbit coupling, which would split Au 5d.", "The remaining notes are on the crystal's structure and ground state.", "In a crystal of molecules, the gap in r²SCAN+rVV10 was typically 35 to 45% narrower than by G₀W₀ in our tests."], "caution": "Some of these results are doubtful; see the notes after them.", "values": {"filled_shells": {"N 2p": {"electrons_per_atom": 2.9, "centre_eV": -6.28, "lower_mark_eV": -10.6, "upper_mark_eV": -2.1}, "H 1s": {"electrons_per_atom": 0.7, "centre_eV": -6.06, "lower_mark_eV": -9.8, "upper_mark_eV": -3.6}, "Au 5d": {"electrons_per_atom": 9.5, "centre_eV": -2.52, "lower_mark_eV": -4.7, "upper_mark_eV": -1.2}, "C 2p": {"electrons_per_atom": 2.8, "centre_eV": -5.15, "lower_mark_eV": -9.3, "upper_mark_eV": -1.5}, "Cl 3p": {"electrons_per_atom": 5.6, "centre_eV": -2.3, "lower_mark_eV": -4.2, "upper_mark_eV": -1.2}}, "shares_within_0.3_eV_of_the_valence_band_top_percent": {"C 2p": 98, "Au 5d": 1, "the rest": 1}, "shares_within_0.3_eV_of_the_conduction_band_bottom_percent": {"C 2p": 94, "the rest": 5}, "shares_of_the_highest_filled_state_percent": {"C 2p": 98, "Au 5d": 1, "the rest": 1}, "shares_of_the_lowest_empty_state_percent": {"C 2p": 94, "the rest": 5}}, "structure": {"cell": {"a": 8.433, "b": 8.923, "c": 10.539, "alpha": 85.17, "beta": 66.95, "gamma": 88.27}, "sites": [["N", "2i", 0.0616, 0.3584, 0.2738], ["N", "2i", 0.2148, 0.247, 0.3749], ["H", "2i", 0.0415, 0.8373, 0.7727], ["H", "2i", 0.1163, 0.2197, 0.6517], ["H", "2i", 0.1392, 0.9964, 0.8822], ["H", "2i", 0.1595, 0.018, 0.3565], ["H", "2i", 0.1744, 0.0372, 0.5914], ["H", "2i", 0.2705, 0.6418, 0.6783], ["H", "2i", 0.2793, 0.2361, 0.9287], ["H", "2i", 0.3085, 0.1333, 0.6523], ["H", "2i", 0.3805, 0.3257, 0.4552], ["H", "2i", 0.427, 0.4597, 0.7717], ["H", "2i", 0.3879, 0.1658, 0.0931], ["H", "2i", 0.43, 0.1444, 0.3935], ["H", "2i", 0.4562, 0.0194, 0.8188], ["H", "2i", 0.4642, 0.6112, 0.0652], ["Au", "2i", 0.237, 0.5797, 0.3773], ["C", "2i", 0.0244, 0.5304, 0.7795], ["C", "2i", 0.0357, 0.3011, 0.917], ["C", "2i", 0.0398, 0.2056, 0.2731], ["C", "2i", 0.0564, 0.5932, 0.1362], ["C", "2i", 0.1274, 0.7886, 0.0082], ["C", "2i", 0.1366, 0.1356, 0.3366], ["C", "2i", 0.1685, 0.385, 0.3386], ["C", "2i", 0.2024, 0.547, 0.7477], ["C", "2i", 0.2075, 0.3162, 0.889], ["C", "2i", 0.2066, 0.9118, 0.922], ["C", "2i", 0.219, 0.6813, 0.0602], ["C", "2i", 0.2237, 0.1473, 0.5963], ["C", "2i", 0.2898, 0.4434, 0.8011], ["C", "2i", 0.3254, 0.2177, 0.4519], ["C", "2i", 0.3859, 0.9243, 0.8867], ["C", "2i", 0.3926, 0.6923, 0.0265], ["C", "2i", 0.4749, 0.8183, 0.9369], ["Cl", "2i", 0.3316, 0.8019, 0.4193]], "relaxed_in": "r²SCAN+rVV10", "starting_structure": "a measured one from the Crystallography Open Database"}, "ground_state": {"method": "r²SCAN+rVV10", "program": "our DFT code", "energy_above_hull_meV_per_atom": 262, "magnetic_order": "none"}, "notes_on_the_results": {"notes": ["What a shell has below the lowest energy that is counted, as in the 2s bands of N, O and F, is left out, so its count can be short. That limit may run through a band here, so the marks and centres of N 2p may depend on it."]}, "run_times": {"this_property": ["Our DFT code, r²SCAN+rVV10 single point with density of states (70 atoms, 36 k-points, 294-point k-mesh for the density of states): 2.2 min on 16 vCPUs (AMD EPYC)."]}}